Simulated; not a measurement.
{"formula": "Sr8Pd3Ag2", "space_group": "Cmmm", "property": "orbital make-up of the electronic states", "method": {"name": "r²SCAN, with Löwdin's projections of the states", "program": "our DFT code", "known_error": "In our tests on 61 crystals, our DFT code and VASP agreed within 0.05 eV on a centre and 1 point on a share nine times in ten, but another choice of orbitals often changes a share by 10 to 60% of itself, and typically moves a centre by 0.1 eV, or by 0.3 for an early metal's d and 0.7 for a metal's p."}, "notes": ["Our DFT code projects the states on free atoms' orbitals, made orthogonal by Löwdin's method, and our own script averages over energy, so counts and shares are approximate.", "A shell's centre is the mean energy of the middle 80% of its filled states, over all its element's atoms, and its marks are the means around their 10% and 90% points. Its count includes its share of the bonds, so a formally empty shell has one too.", "Energies are from the Fermi level, and states are counted down to −12 eV. A shell may have gaps between its marks, so its centre is a mean and needn't be a level. Weight in a distant band can pull a mark far out, and the centre too.", "Densities of states are of both spins, and are converged to about 5%, except beside narrow peaks and in dips. Those at the Fermi level are averaged over about 0.1 eV, so beside a steep edge they take in its tail.", "The rest of the states lies in shells that aren't named, such as most elements' outer s, or in no orbital, as between the atoms. Most metals' empty p shells aren't projected on, so their neighbours' counts and shares take in part of that weight.", "The empty d shell of Sr is projected on for the shares, and not for the counts.", "The d shell of Sr is wide enough to take in part of the neighbours' states, so its weight at the Fermi level can be too high."], "structure": {"cell": {"a": 10.768, "b": 15.324, "c": 5.351}, "sites": [["Sr", "4i", 0, 0.1201, 0], ["Sr", "4i", 0, 0.3829, 0], ["Sr", "8q", 0.2453, 0.3812, 0.5], ["Pd", "2c", 0.5, 0, 0.5], ["Pd", "4g", 0.248, 0, 0], ["Ag", "4j", 0, 0.2493, 0.5]], "relaxed_in": "r²SCAN", "starting_structure": "a calculated one from the Alexandria database"}, "values": {"filled_shells": {"Pd 4d": {"electrons_per_atom": 9.7, "centre_eV": -2.77, "lower_mark_eV": -3.1, "upper_mark_eV": -2.4}, "Ag 4d": {"electrons_per_atom": 9.9, "centre_eV": -5.14, "lower_mark_eV": -5.2, "upper_mark_eV": -5.1}}, "states_at_the_fermi_level_per_eV_per_atom": 0.48, "mean_states_per_eV_per_atom_in_ranges_from_the_fermi_level": {"−1.5 to 0 eV": 0.42, "−0.3 to 0 eV": 0.43, "0 to 0.3 eV": 0.59, "0 to 1.5 eV": 0.84}, "shares_at_the_fermi_level_percent": {"Sr 4d": 62, "Pd 4d": 3, "Ag 4d": 1, "the rest": 34}, "states_at_the_fermi_level_per_eV_per_atom_of_its_element": {"Sr 4d": 0.48, "Pd 4d": 0.069, "Ag 4d": 0.024}}, "ground_state": {"method": "r²SCAN", "program": "our DFT code", "energy_above_hull_meV_per_atom": 77, "magnetic_order": "none"}, "notes_on_the_results": {"notes": ["Within 1.5 eV of the Fermi level the density of states, per eV and atom and averaged over about 0.1 eV, is highest (1.02) at +0.55 eV. Within 1.5 eV of the Fermi level it is lowest (0.18) at −1.35 eV."]}, "run_times": {"this_property": ["Our DFT code, r²SCAN single point with density of states, 2 runs (13 atoms, 112 k-points, 768-point k-mesh for the density of states): 38 to 82 s each on 16 vCPUs.", "Of these, the runs added for the analysis of the shells (methods run: r²SCAN) used 22 vCPU-minutes.", "Of these, the runs added for the analysis of the Fermi level (methods run: r²SCAN) used 10 vCPU-minutes.", "A calculation may also rest on runs that weren't added for it."]}}